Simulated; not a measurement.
{"formula": "Cr3C2", "space_group": "Pnma", "property": "relaxed structure and ground state", "method": {"name": "optB88-vdW", "program": "VASP 6.6.1", "in_general": "The crystal is relaxed with density functional theory in VASP, a plane-wave PAW code, using optB88-vdW, a nonlocal van der Waals functional, with spin. DFT starts from a learned potential's guess (PET-MAD or PET-OMat) where that lies near the starting structure, and from the starting structure too where the guess goes far. A few collinear magnetic orders are tried wherever a moment survives, and the relaxation keeps the starting symmetry unless such an order lowers it. All this is at 0 K, for perfectly ordered crystals, without zero-point energy, spin–orbit coupling or a Hubbard U. VASP gives the energies, forces and stresses, and our own optimiser moves the atoms and the cell, with the stress corrected for the finite cutoff."}, "values": {"volume_Å3_per_atom": 8.77, "density_g_per_cm3": 6.82, "formation_energy_eV_per_atom": -0.142, "band_gap_eV": 0.0, "magnetic_order": "none"}, "structure": {"cell": {"a": 5.483, "b": 2.794, "c": 11.449}, "sites": [["Cr", "4c", 0.0148, 0.25, 0.0967], ["Cr", "4c", 0.188, 0.25, 0.7262], ["Cr", "4c", 0.3679, 0.25, 0.9312], ["C", "4c", 0.096, 0.25, 0.2964], ["C", "4c", 0.2394, 0.25, 0.5479]], "relaxed_in": "optB88-vdW", "starting_structure": "a measured one from the Crystallography Open Database", "before_relaxation": {"space_group": "Pnma", "cell": {"a": 5.533, "b": 2.829, "c": 11.472}, "sites": [["Cr", "4c", 0.0163, 0.25, 0.0983], ["Cr", "4c", 0.1808, 0.25, 0.7265], ["Cr", "4c", 0.3691, 0.25, 0.9313], ["C", "4c", 0.0993, 0.25, 0.2939], ["C", "4c", 0.2404, 0.25, 0.5469]]}}, "measured": ["Measured at an unlisted temperature: a = 5.533 Å, b = 2.829 Å and c = 11.472 Å (Acta Chemica Scandinavica, 1969; COD 9009906). The relaxed volume is 2.3% smaller. In the measured cell, the relaxed fractional coordinates put every atom within 0.04 Å of its measured place."], "notes_on_the_results": {"notes": ["Relaxed Cr₃C₂: space group Pnma, 20 atoms in the primitive cell, 8.77 Å³ per atom, 6.82 g/cm³", "Neighbours: Cr1 has 5 C at 2.02 to 2.60 Å and 11 Cr at 2.54 to 2.79 Å. Cr2 has 5 C (2 at 2.00, 1 at 2.06 and 2 at 2.11 Å) and 10 Cr at 2.52 to 2.80 Å. Cr3 has 5 C (2 at 2.02, 1 at 2.05 and 2 at 2.09 Å) and 9 Cr at 2.52 to 2.79 Å. C1 has 8 Cr at 2.00 to 2.60 Å. C2 has 7 Cr at 2.02 to 2.24 Å.", "Formation energy: −0.142 eV per atom, from antiferromagnetic bcc Cr (space group Im-3m) and graphite (space group P6_3/mmc).", "Magnetism: no moments. No lower state came from starting with parallel or opposed spins.", "Band gap (optB88-vdW): none, so it is a metal. The density of states at the Fermi level, averaged over about 0.1 eV, is 0.78 per eV per atom."]}, "run_times": {"this_calculation": ["VASP, optB88-vdW single point, 30 runs: from 91 s (20 atoms, 128 k-points, light settings) to 41 min (40 atoms, 80 k-points, spin-polarised, light settings) on 32 vCPUs, summing to 3.9 h.", "The learned potential PET-OMat, finite-difference Hessian to precondition DFT's relaxation, 4 runs (20 atoms): 8 to 11 s each on 4 vCPUs (Intel Xeon), summing to 39 s.", "VASP, optB88-vdW relaxation, 4 runs (20 atoms): from 13 min (288 k-points, 3 steps) to 60 min (96 k-points, spin-polarised, 9 steps) on 32 vCPUs, summing to 2.0 h.", "VASP, optB88-vdW single point with band energies (20 atoms, 252 k-points, bands at 150 k-points): 7.6 min on 32 vCPUs (AMD EPYC).", "Together these used 193 vCPU-hours."]}}